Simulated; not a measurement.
{"formula": "CaBi2O4", "space_group": "Imma", "property": "band gap", "method": {"name": "HSE06, without phonons or spin–orbit coupling, but for the values that name the coupling", "program": "dft", "known_error": "In our tests on 56 compounds of Tl, Pb or Bi, HSE06 without spin–orbit coupling missed the measured gap by 0.5 eV on average, and was usually too wide."}, "notes": ["HSE06's band edges were sought on its k-mesh, at points where the ground state's bands lie at or near their edges, and where its own levels pointed to a narrower gap. So a place that symmetry doesn't fix is usually taken from those bands, and is only rough.", "The change that spin–orbit coupling makes to the gap is from HSE06 made self-consistent with it.", "In our tests on 16 gaps under 4 eV, HSE06 with the coupling was 0.2 eV narrower than measured on average, and it can be 1 eV narrower in an ionic crystal.", "Coordinates of k are in the reciprocal axes of the conventional cell."], "structure": {"cell": {"a": 6.867, "b": 7.062, "c": 9.791}, "sites": [["Ca", "4a", 0, 0, 0], ["Bi", "4c", 0.25, 0.25, 0.25], ["Bi", "4e", 0, 0.25, 0.6255], ["O", "8h", 0, 0.0168, 0.241], ["O", "8i", 0.2365, 0.25, 0.0076]], "relaxed_in": "r²SCAN", "starting_structure": "a calculated one from the Alexandria database"}, "values": {"band_gap_eV": 2.43, "gap_type": "indirect", "valence_top_at": "near k = (0.48, 0, 0.03)", "conduction_bottom_at": "near k = (0.25, 0, 1)", "least_direct_gap_eV": 2.59, "least_direct_gap_at": "near k = (0.66, 0, 0)", "band_gap_with_spin_orbit_eV": 1.94, "least_direct_gap_with_spin_orbit_eV": 2.18}, "ground_state": {"method": "r²SCAN", "program": "dft", "energy_above_hull_meV_per_atom": 119, "band_gap_eV": 1.95, "band_gap_with_spin_orbit_eV": 1.49, "magnetic_order": "none"}, "notes_on_the_results": {"notes": ["At their nearest, the two edges' k-points lie 0.25 Å⁻¹ apart.", "The remaining notes are on the crystal's structure and ground state.", "The crystal lies 119 meV per atom above another structure of this formula, one from the Materials Project in space group C2/c."]}, "run_times": {"this_property": ["HSE06 single point with band energies, 2 runs (14 atoms): 20 s (16 k-points, bands at 3 k-points) and 27 s (48 k-points, bands at 5 k-points) on 16 vCPUs (AMD EPYC).", "HSE06+SOC single point with band energies (14 atoms, 16 k-points, bands at 3 k-points): 1.9 min on 16 vCPUs (AMD EPYC).", "Together these used 42 vCPU-minutes."]}}